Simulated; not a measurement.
{"formula": "TiTaMoO6", "space_group": "P-31c", "property": "magnetic ground state among collinear orders", "method": {"name": "r²SCAN+U (U = 1.4 eV on Ti and 2.7 eV on Mo)", "program": "dft", "known_error": "On oxides and halides with a U in our tests, it told rightly whether a magnet has a net moment or is an antiferromagnet in 158 of 184, missed measured ordered moments by 0.3 μB on average, and gave an order to 10 of 11 that really have none. Its competing phases and elements may have used one too. Put on one zero, their energies agreed within 0.13 meV per atom in nine of ten, but about one magnetic run in fifty ended in another state."}, "notes": ["The moments are spins alone, and a site's is that within a sphere whose radius is about 0.4 of its atom's shortest bond. That holds only a third to three quarters of a 4d or 5d ion's spin.", "The values with spin–orbit coupling rest on a further run, with no atom moved and the spins started along c. All the others leave it out.", "The gap in r²SCAN+U may be too narrow, but a U on Mo or W can also open a gap in a crystal that is really a metal."], "caution": "Some of these results are doubtful; see the notes after them.", "values": {"magnetic_order": "antiferromagnetic", "kind_of_order_is_decided_in_this_method": true, "net_moment_μB_per_formula_unit": 0.0, "site_moments_μB": {"Mo": [1.82, -1.82]}, "with_spin_orbit": {"sizes_of_spin_moments_μB": {"Mo": 1.82}}, "without_it_on_the_same_k_points": {"sizes_of_spin_moments_μB": {"Mo": 1.82}}, "list_of_orders": [{"order": "the ground state's order (spins opposed in all of the Mo–Mo pairs at 4.49 Å and none at 5.14 Å)", "energy_meV_per_magnetic_atom": -6.8}, {"order": "spins opposed in half of the Mo–Mo pairs at 4.49 Å and none at 5.14 Å", "energy_meV_per_magnetic_atom": -3.4}, {"order": "spins opposed in all of the Mo–Mo pairs at 4.49 Å and 2/3 at 5.14 Å", "energy_meV_per_magnetic_atom": -3.3}, {"order": "spins opposed in half of the Mo–Mo pairs at 4.49 Å and 2/3 at 5.14 Å", "energy_meV_per_magnetic_atom": -3.1}, {"order": "parallel spins", "energy_meV_per_magnetic_atom": 0}]}, "structure": {"cell": {"a": 5.135, "c": 8.986}, "sites": [["Ti", "2c", "1/3", "2/3", 0.25], ["Ta", "2d", "2/3", "1/3", 0.25], ["Mo", "2b", 0, 0, 0], ["O", "12i", 0.0027, 0.3504, 0.1335]], "relaxed_in": "r²SCAN+U (U = 1.4 eV on Ti and 2.7 eV on Mo)", "starting_structure": "a calculated one from the Alexandria database"}, "ground_state": {"method": "r²SCAN+U", "program": "dft", "energy_above_hull_meV_per_atom": 42}, "notes_on_the_results": {"notes": ["By their coarse meshes of k-points, the list's energies can be several meV off.", "Spins are opposed in all of the Mo–Mo pairs at 4.49 Å and in none at 5.14 Å. The spins form alternating (001) layers, 4.5 Å apart.", "This is the lowest state found from eight collinear starts. The list's distances and energies, per Mo, are from rougher runs with fewer k-points, on the structure relaxed from parallel spins. With the full k-points, and relaxed only where that promised a gain, this state lies 6.8 meV per Mo below parallel spins. Relaxing this order promised next to no gain, so its structure is the one to which the parallel start relaxed. The list leaves out further states, from −0.1 up."]}}